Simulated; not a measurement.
{"property": "hyperfine couplings of a paramagnetic defect, as ESR and ENDOR would see them", "host": "4H-SiC", "formula": "SiC", "defect": "F on a site of C next to a vacancy of C", "symbol": "F_C–v_C", "charge": 2, "spin_S": "1/2", "lies_on": "the quasi-cubic site of C and the quasi-cubic site of C", "method": "Every coupling is calculated by DFT, and not measured, in the plane-wave PAW program VASP 6.6.1 (a patched build), with the tensors as in Szász, Hornos, Marsman and Gali (Phys. Rev. B 88, 075202). Each is under its method's name: the screened hybrid HSE06; DD-PBE0, an unscreened hybrid with a share of 1/ε∞ = 0.151 of exact exchange (with ε∞ from r²SCAN in our DFT code); the meta-GGA r²SCAN; or the GGA PBEsol. With less exact exchange a trapped carrier tends to spread further. The cell has 160 sites, on r²SCAN's lattice from our DFT code, with the Γ point alone, a cutoff of 400 eV and the PAW files C, F and Si_GW. The starting structure and the spin came from an earlier search over sites, shapes and spins, in r²SCAN and HSE06 in our DFT code. HSE06 relaxed it at that spin, aiming at forces under 0.05 eV/Å. Each method was then made self-consistent at that one structure and spin, from HSE06's orbitals. To show the one k-point's error, which is probably smaller in the hybrids, PBEsol was also run on a 2×2×2 Monkhorst–Pack mesh. The contact term includes VASP's perturbative term for the core's polarisation at C and F, which VASP finds with a GGA's potential in every method. It leaves out the frozen core's polarisation at Si. The calculation is scalar-relativistic, with no spin–orbit coupling, and so has no g shift and no orbital term. It has no vibrations either. Nuclear spins, moments and abundances are from EasySpin's table, after Stone (IAEA INDC(NDS)-0658 and 0650).", "lab_check": "For nuclei other than transition-metal guests' own, the method passed its check against 73 measured couplings of 45 centres: HSE06's median error in a coupling's size was 7%, with 65 within 30%. DD-PBE0's was 7%, r²SCAN's 10% and PBEsol's 19%. HSE06's median error in 16 measured quadrupole couplings' sizes was 8%, and 58 of 71 centres had the point group of their source's model. Signs weren't checked, and many of the measured values were read from abstracts or from others' tables. Another 8 measured centres have no finished calculation.", "known_error": "In tests in HSE06 on a few centres, the largest coupling of the atom with the most spin changed by up to 7% in a cell twice as large (5 centres, in SiC, AlN, Si₃N₄ and HfO₂), by up to 3% with a higher cutoff and finer grids (9 centres), and by under 1% when relaxed further (10). In the first two of those tests, weaker couplings changed by up to 11% and 6%. All of those were at the Γ point. For five more centres in smaller cells of InGaZnO₄, In₂O₃ and ZnO, three of them at a mean-value point, the higher cutoff and finer grids changed none by over 4%. In narrower gaps the spin reaches further, and the errors are larger: for Se⁺ in Si, in PBEsol, 512 sites on a mesh changed the nearest Si's coupling by about 20%, and a weaker one by over a factor of two. Each PAW file was tested on a few small radicals or free ions, against all-electron X2C in PySCF in the same functional, with the coupling's operator by our own code. Each isotope below has VASP's error in a for the worst test with s-like spin, and for the worst with pure p or d spin, whose a comes from polarisation alone, where there was such a test. Those errors are percentages of the all-electron HSE06 value, and a positive one lies on the side away from zero. With p or d spin, much of r²SCAN's and PBEsol's difference from HSE06 in a is this error in the core's treatment, so b and the atoms' spins compare the functionals more fairly. The field gradients weren't tested in that way. Quadrupole couplings of B, Zn, Ga, Ge and In may be somewhat off. Searching 61 defects again, with three times the random moves, found a lower state at 7 of their 183 stable charges (4%).", "definitions": "Couplings are for H = S·A·I, with the state's whole spin S, and include the sign of the isotope's magnetic moment. The isotropic part a is the contact term. The axial part b is half of the dipolar principal value of largest size, so an axial tensor has a + 2b along its axis and a − b across it. At g = 2, 28.0 MHz splits a line by 1 mT. Vzz is the electric field gradient's principal value of largest size, and η is |Vxx − Vyy|/|Vzz|. In the methods other than HSE06, b and Vzz are from the principal values whose axes lie nearest to HSE06's. An atom's spin is the net spin, in electrons, of all the space that is nearer to it than to any other atom, so a vacancy's is shared among its neighbours. The parts by angular momentum are those within its PAW sphere, which misses much of a diffuse orbital and can take in some of a neighbour's. Places are in Å from the defect's middle. They and the axes are in the Cartesian frame of the primitive cell below. A small v is a vacancy.", "structure_in_HSE06": {"in_words": "One F lies 0.38 Å from a 4-fold site of C, with 2 Si at 1.88 to 1.90 Å. A 4-fold site of C is empty, 3.40 Å from the F. Of the host's other atoms, these have drawn together: Si–Si from 3.08 to 2.35 Å.", "atoms_as_element_x_y_z_spin": ["F -1.70 0.09 0.06 0.00", "Si 0.92 -0.86 0.45 0.10", "Si -3.10 -1.03 0.63 0.00", "Si -1.42 1.88 0.64 0.00", "Si 1.62 1.68 0.65 0.26", "Si 1.60 -0.16 -1.97 0.19", "Si 3.24 -1.11 0.68 0.03", "Si -1.40 -0.09 -2.45 0.00"]}, "spin_on_all_atoms_by_element": {"HSE06": {"C": 0.34, "F": 0.0, "Si": 0.67}, "DD-PBE0": {"C": 0.34, "F": 0.0, "Si": 0.66}, "r²SCAN": {"C": 0.34, "F": 0.0, "Si": 0.66}, "PBEsol": {"C": 0.36, "F": 0.0, "Si": 0.64}, "PBEsol on the mesh": {"C": 0.35, "F": 0.0, "Si": 0.65}}, "isotopes": {"¹⁹F": {"I": "1/2", "γ/2π_MHz/T": 40.078, "natural_abundance_percent": 100.0, "tests_on_radicals": {"with s-like spin": {"all_electron_a_in_HSE06_MHz": 999, "VASP's_error_percent": {"HSE06": -1, "r²SCAN": 7, "PBEsol": 0}}, "with pure p spin": {"all_electron_a_in_HSE06_MHz": 153, "VASP's_error_percent": {"HSE06": 32, "r²SCAN": 205, "PBEsol": 59}}, "VASP's_error_in_b_in_HSE06_percent": 1}}, "²⁹Si": {"I": "1/2", "γ/2π_MHz/T": -8.465, "natural_abundance_percent": 4.6832, "tests_on_radicals": {"with s-like spin": {"all_electron_a_in_HSE06_MHz": -416, "VASP's_error_percent": {"HSE06": 1, "r²SCAN": -5, "PBEsol": 2}}, "with pure p spin": {"all_electron_a_in_HSE06_MHz": -145, "VASP's_error_percent": {"HSE06": 3, "r²SCAN": -15, "PBEsol": 8}}, "VASP's_error_in_b_in_HSE06_percent": -1}}, "¹³C": {"I": "1/2", "γ/2π_MHz/T": 10.708, "natural_abundance_percent": 1.07, "tests_on_radicals": {"with s-like spin": {"all_electron_a_in_HSE06_MHz": 288, "VASP's_error_percent": {"HSE06": 1, "r²SCAN": 9, "PBEsol": 5}}, "with pure p spin": {"all_electron_a_in_HSE06_MHz": 83.2, "VASP's_error_percent": {"HSE06": 5, "r²SCAN": 40, "PBEsol": 19}}, "VASP's_error_in_b_in_HSE06_percent": 3}}}, "about_the_shells": "No symmetry was imposed on the runs. The approximate point group has those of the crystal's operations that keep the nearby atoms within 0.07 Å (0.2 Å in a flexible network, if its bonds match), and the main spins and their couplings within 15%, in HSE06 or on a mesh if one was run. Spins and tensors are averaged over it, since the supercell and its k-point often have less symmetry than the defect. Where they split like nuclei by more than that, the group found is too low. A shell is the nuclei of one element that lie about as far from the defect's middle and whose principal values match within about 5% of the largest, by symmetry or by chance. Its values are their mean, and its place, neighbours and axis are those of one of them. Only the defect's own atoms, those with the most spin and the most strongly coupled are given, and none that lies nearly as close to the defect's image in the next cell. The values are for one frozen structure, whose spin can be gathered on fewer atoms than ESR finds. A real centre that hops or tunnels between like distortions shows their average, and one on another of the host's sites may differ.", "approximate_point_group": "C1", "shells": [{"nucleus": "¹⁹F", "count": 1, "role": "the defect's own", "caution": "Some of these results are doubtful; see the notes after them.", "place_Å": "-1.70 0.09 0.06", "from_the_nearest_atom_with_the_most_spin_Å": 3.73, "neighbours": "2 Si at 1.88 to 1.90 Å", "spin_on_each_atom": {"HSE06": -0.004, "DD-PBE0": -0.003, "r²SCAN": -0.004, "PBEsol": -0.001, "PBEsol on the mesh": -0.002}, "isotropic_a_MHz": {"HSE06": -35.2, "DD-PBE0": -31.6, "r²SCAN": -34.9, "PBEsol": -25.8, "PBEsol on the mesh": -14.1}, "core's_part_of_a_in_HSE06_MHz": -0.11, "axial_b_MHz": {"HSE06": 1.43, "DD-PBE0": 1.48, "r²SCAN": 1.67, "PBEsol": 1.87, "PBEsol on the mesh": 0.91}, "principal_values_in_HSE06_MHz": [-37.7, -35.5, -32.3], "axis_of_b_in_HSE06": "-0.08 0.83 0.55", "notes_on_the_results": {"caution": ["Between the one k-point and the mesh, PBEsol differs by over a third in this shell's largest hyperfine coupling, so every method is rough there."]}}, {"nucleus": "²⁹Si", "count": 1, "role": "the one with the most spin in HSE06", "place_Å": "1.62 1.68 0.65", "neighbours": "3 C at 1.87 to 1.90 Å and 1 Si at 2.65 Å", "spin_on_each_atom": {"HSE06": 0.261, "DD-PBE0": 0.251, "r²SCAN": 0.257, "PBEsol": 0.225, "PBEsol on the mesh": 0.225}, "spin_in_its_sphere_in_HSE06": {"s": 0.028, "p": 0.1, "d": 0.007}, "isotropic_a_MHz": {"HSE06": -248, "DD-PBE0": -236, "r²SCAN": -263, "PBEsol": -215, "PBEsol on the mesh": -221}, "axial_b_MHz": {"HSE06": -34.2, "DD-PBE0": -32.9, "r²SCAN": -33.2, "PBEsol": -29.2, "PBEsol on the mesh": -28.8}, "principal_values_in_HSE06_MHz": [-316, -215, -212], "axis_of_b_in_HSE06": "0.04 0.97 0.25"}, {"nucleus": "²⁹Si", "count": 1, "place_Å": "1.60 -0.16 -1.97", "from_the_nearest_atom_with_the_most_spin_Å": 3.2, "neighbours": "3 C at 1.86 to 1.91 Å and 1 Si at 2.60 Å", "spin_on_each_atom": {"HSE06": 0.192, "DD-PBE0": 0.184, "r²SCAN": 0.19, "PBEsol": 0.165, "PBEsol on the mesh": 0.178}, "spin_in_its_sphere_in_HSE06": {"s": 0.024, "p": 0.072, "d": 0.006}, "isotropic_a_MHz": {"HSE06": -207, "DD-PBE0": -197, "r²SCAN": -219, "PBEsol": -183, "PBEsol on the mesh": -192}, "axial_b_MHz": {"HSE06": -24.6, "DD-PBE0": -23.5, "r²SCAN": -24.0, "PBEsol": -20.7, "PBEsol on the mesh": -22.5}, "principal_values_in_HSE06_MHz": [-256, -183, -181], "axis_of_b_in_HSE06": "-0.08 -0.08 0.99"}, {"nucleus": "²⁹Si", "count": 1, "place_Å": "0.92 -0.86 0.45", "from_the_nearest_atom_with_the_most_spin_Å": 2.65, "neighbours": "2 C at 2.01 to 2.04 Å and 3 Si at 2.35 to 2.65 Å", "spin_on_each_atom": {"HSE06": 0.1, "DD-PBE0": 0.104, "r²SCAN": 0.098, "PBEsol": 0.114, "PBEsol on the mesh": 0.112}, "spin_in_its_sphere_in_HSE06": {"s": -0.01, "p": 0.002, "d": 0.028}, "isotropic_a_MHz": {"HSE06": 91.7, "DD-PBE0": 75.1, "r²SCAN": 82.7, "PBEsol": 36.0, "PBEsol on the mesh": 38.8}, "axial_b_MHz": {"HSE06": -9.33, "DD-PBE0": -8.94, "r²SCAN": -9.78, "PBEsol": -7.95, "PBEsol on the mesh": -7.52}, "principal_values_in_HSE06_MHz": [107, 95.2, 73.1], "axis_of_b_in_HSE06": "-0.29 0.60 0.75"}, {"nucleus": "¹³C", "count": 2, "place_Å": "0.25 -0.92 2.37", "from_the_nearest_atom_with_the_most_spin_Å": 3.4, "neighbours": "4 Si at 1.87 to 2.04 Å", "spin_on_each_atom": {"HSE06": 0.045, "DD-PBE0": 0.044, "r²SCAN": 0.046, "PBEsol": 0.044, "PBEsol on the mesh": 0.046}, "spin_in_its_sphere_in_HSE06": {"s": 0.006, "p": 0.024}, "isotropic_a_MHz": {"HSE06": 36.6, "DD-PBE0": 35.4, "r²SCAN": 39.5, "PBEsol": 33.2, "PBEsol on the mesh": 35.5}, "core's_part_of_a_in_HSE06_MHz": -4.0, "axial_b_MHz": {"HSE06": 4.2, "DD-PBE0": 4.18, "r²SCAN": 4.29, "PBEsol": 4.0, "PBEsol on the mesh": 4.18}, "principal_values_in_HSE06_MHz": [45.0, 32.5, 32.2], "axis_of_b_in_HSE06": "-0.09 -0.04 1.00"}, {"nucleus": "¹³C", "count": 1, "place_Å": "1.70 1.71 2.52", "from_the_nearest_atom_with_the_most_spin_Å": 1.87, "neighbours": "4 Si at 1.87 to 1.89 Å", "spin_on_each_atom": {"HSE06": 0.056, "DD-PBE0": 0.055, "r²SCAN": 0.055, "PBEsol": 0.054, "PBEsol on the mesh": 0.056}, "spin_in_its_sphere_in_HSE06": {"s": 0.004, "p": 0.027}, "isotropic_a_MHz": {"HSE06": 26.5, "DD-PBE0": 25.0, "r²SCAN": 30.9, "PBEsol": 21.9, "PBEsol on the mesh": 23.4}, "core's_part_of_a_in_HSE06_MHz": -5.21, "axial_b_MHz": {"HSE06": 5.47, "DD-PBE0": 5.42, "r²SCAN": 5.63, "PBEsol": 5.15, "PBEsol on the mesh": 5.27}, "principal_values_in_HSE06_MHz": [37.5, 21.5, 20.6], "axis_of_b_in_HSE06": "0.06 0.54 0.84"}, {"nucleus": "¹³C", "count": 1, "place_Å": "1.70 -1.90 -2.61", "from_the_nearest_atom_with_the_most_spin_Å": 4.85, "neighbours": "4 Si at 1.86 to 1.90 Å", "spin_on_each_atom": {"HSE06": 0.05, "DD-PBE0": 0.05, "r²SCAN": 0.051, "PBEsol": 0.048, "PBEsol on the mesh": 0.052}, "spin_in_its_sphere_in_HSE06": {"s": 0.004, "p": 0.025}, "isotropic_a_MHz": {"HSE06": 26.2, "DD-PBE0": 24.6, "r²SCAN": 29.9, "PBEsol": 21.5, "PBEsol on the mesh": 23.6}, "core's_part_of_a_in_HSE06_MHz": -4.64, "axial_b_MHz": {"HSE06": 4.84, "DD-PBE0": 4.79, "r²SCAN": 5.02, "PBEsol": 4.55, "PBEsol on the mesh": 4.92}, "principal_values_in_HSE06_MHz": [35.9, 21.4, 21.2], "axis_of_b_in_HSE06": "-0.05 0.72 0.69"}, {"nucleus": "²⁹Si", "count": 1, "place_Å": "1.70 -1.87 -4.50", "from_the_nearest_atom_with_the_most_spin_Å": 6.26, "neighbours": "4 C at 1.88 to 1.89 Å", "spin_on_each_atom": {"HSE06": 0.013, "DD-PBE0": 0.014, "r²SCAN": 0.014, "PBEsol": 0.014, "PBEsol on the mesh": 0.015}, "spin_in_its_sphere_in_HSE06": {"s": 0.002, "p": 0.006, "d": 0.002}, "isotropic_a_MHz": {"HSE06": -15.6, "DD-PBE0": -15.4, "r²SCAN": -17.0, "PBEsol": -14.9, "PBEsol on the mesh": -17.7}, "axial_b_MHz": {"HSE06": -2.32, "DD-PBE0": -2.31, "r²SCAN": -2.45, "PBEsol": -2.24, "PBEsol on the mesh": -2.34}, "principal_values_in_HSE06_MHz": [-20.2, -13.3, -13.2], "axis_of_b_in_HSE06": "0.02 -0.26 0.96"}], "agreement_between_methods": {"about": "Each is against HSE06. The overlap is 1 − Σ|s − s′|/Σ(|s| + |s′|) over all atoms, and is 1 where their spins are the same. The counts and the mean are over the shells above that have a principal value of 5 MHz or more in HSE06, and the mean is of the changes' sizes, in the principal value whose axis lies nearest to that of HSE06's largest.", "DD-PBE0": {"overlap_of_the_atoms'_spins": 0.98, "shells_with_the_same_sign_of_a": "8 of 8", "same_strongest_shell": true, "mean_change_in_the_largest_principal_value_percent": 6}, "r²SCAN": {"overlap_of_the_atoms'_spins": 0.98, "shells_with_the_same_sign_of_a": "8 of 8", "same_strongest_shell": true, "mean_change_in_the_largest_principal_value_percent": 7}, "PBEsol": {"overlap_of_the_atoms'_spins": 0.93, "shells_with_the_same_sign_of_a": "8 of 8", "same_strongest_shell": true, "mean_change_in_the_largest_principal_value_percent": 19}}, "host_crystal": {"space_group": "P6_3mc", "primitive_cell_Å": ["3.0779 0.0000 0.0000", "-1.5390 2.6655 0.0000", "0.0000 0.0000 10.0772"], "supercell_matrix": [[0, 4, 0], [2, -1, -1], [-5, -2, 0]], "nearest_image_Å": 12.3}, "run_times": ["a rough start in PBEsol or PBEsol+U, an HSE06 relaxation, and the couplings in HSE06 and then in the three other methods, and in PBEsol on a mesh, in VASP (159 atoms): 3,581 s on 16 vCPUs (Intel Xeon)."]}